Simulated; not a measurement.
{"formula": "BaIr2B2", "space_group": "I4/mmm", "property": "Raman spectrum", "method": {"name": "harmonic modes at Γ, from force constants by perturbation theory in r²SCAN", "program": "The DFT code, with our own scripts for the modes and their symmetries", "known_error": "In our tests on 8 metals, half of 23 measured Raman lines were met within 2.1%, but three were 13 to 15% off."}, "notes": ["Only a few kinds of bond are examined in naming a mode's motion, so it may also stretch others.", "The lines' areas aren't calculated.", "The k-points can move a metal's low modes far: in our tests a denser mesh raised one by half in one metal, and made a large imaginary one real in another.", "The values leave out spin–orbit coupling."], "caution": "Some of these results are doubtful; see the notes after them.", "structure": {"cell": {"a": 3.936, "c": 11.466}, "sites": [["Ba", "2a", 0, 0, 0], ["Ir", "4d", 0, 0.5, 0.25], ["B", "4e", 0, 0, 0.3174]], "relaxed_in": "r²SCAN", "starting_structure": "a calculated one from the Materials Project"}, "values": {"lines_allowed_by_symmetry": 4, "strongest_line_cm-1": null, "strongest_line_percent_of_area": null, "strongest_line_efficiency_1e-9_per_cm_per_sr": null, "total_efficiency_1e-9_per_cm_per_sr": null, "lines": [{"frequency_cm-1": 121, "symmetry": "B1g", "kinetic_energy_and_motion": "Ir 100%"}, {"frequency_cm-1": 204, "symmetry": "Eg", "kinetic_energy_and_motion": "Ir 98%"}, {"frequency_cm-1": 558, "symmetry": "A1g", "kinetic_energy_and_motion": "B 100%"}, {"frequency_cm-1": 584, "symmetry": "Eg", "kinetic_energy_and_motion": "B 98%; stretches Ir–B"}], "optical_modes_by_where_symmetry_allows_them": {"Raman": "A1g + B1g + 2Eg", "infrared": "2A2u + 2Eu"}}, "ground_state": {"method": "r²SCAN", "program": "dft", "energy_above_hull_meV_per_atom": 0, "magnetic_order": "none"}, "notes_on_the_results": {"notes": ["In r²SCAN the crystal has no gap, so any laser would be in resonance.", "A separate calculation of its harmonic spectrum, by frozen waves, found no imaginary mode at its own wavevectors."]}, "run_times": {"this_property": ["r²SCAN DFPT Γ-point phonons with their ground state (5 atoms, 972 k-points): 87 s on 16 vCPUs (AMD EPYC)."]}}